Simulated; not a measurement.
{"formula": "Ag2Nb(S2)(P2S6)", "space_group": "Pnma", "property": "the gap and the moments in a hybrid functional", "method": {"name": "a hybrid functional, starting from the crystal as relaxed in r²SCAN", "program": "dft", "settings": {"hybrid": "PBE0"}, "run_in": "PBE0", "as_run": ["The DFT code calculated the crystal as relaxed in r²SCAN, with no atom moved, in PBE0, which has 25% exact exchange at every range, with the rest of exchange and correlation from PBE."], "in_general": "Bands and any moments are made self-consistent in the hybrid from the ground state's magnetic order, with atoms held and without spin–orbit coupling. The less a crystal screens, the more exact exchange it needs. In our tests against 125 nonmagnetic solids' measured gaps, HSE06 was mostly nearer where PBE0 gave under 5 eV, which averaged 0.5 too wide. PBE0 was nearer above. Beyond 6.5 eV both fell short. The DFT code gives the levels and the moments, and our own scripts find the band edges among them."}, "notes": ["The DFT code calculated the crystal as relaxed in r²SCAN, with no atom moved, in PBE0, which has 25% exact exchange at every range, with the rest of exchange and correlation from PBE."], "values": {"band_gap_by_PBE0_in_eV": 3.37}, "structure": {"cell": {"a": 12.395, "b": 26.633, "c": 6.813}, "sites": [["Ag", "8d", 0.0819, 0.0552, -0.0039], ["Ag", "8d", 0.1559, 0.0395, 0.5436], ["Nb", "8d", 0.1385, 0.696, 0.9753], ["P", "8d", 0.1128, 0.6064, 0.3172], ["P", "8d", 0.1646, 0.6073, 0.6352], ["S", "4c", 0.0268, 0.25, 0.049], ["S", "4c", 0.1963, 0.25, 0.5051], ["S", "4c", 0.2911, 0.25, 0.7453], ["S", "4c", 0.4335, 0.25, 0.2084], ["S", "8d", 0.0136, 0.6644, 0.2591], ["S", "8d", 0.0284, 0.6215, 0.7892], ["S", "8d", 0.0373, 0.538, 0.2902], ["S", "8d", 0.2469, 0.541, 0.6813], ["S", "8d", 0.2373, 0.166, 0.1872], ["S", "8d", 0.2475, 0.6206, 0.1576]], "relaxed_in": "r²SCAN", "starting_structure": "a measured one from the Crystallography Open Database"}, "notes_on_the_results": {"notes": ["Band gap (PBE0): 3.37 eV, indirect, from Γ to a point near k = (0, 0, 0.17). At their nearest, the two edges' k-points lie 0.15 Å⁻¹ apart. The least direct gap is 3.43 eV, at a point near k = (0, 0, 0.17). r²SCAN's own gap is 1.91 eV, and its least direct gap is 1.94 eV. Here k is in the reciprocal axes of the conventional cell."]}, "run_times": {"this_calculation": ["PBE0 single point with band energies (104 atoms, 4 k-points, bands at 1 k-point): 7.0 min on 32 vCPUs (Intel Xeon)."]}}